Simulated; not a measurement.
{"formula": "MoS2", "space_group": "R3m", "property": "relaxed structure and formation energy", "method": {"name": "r²SCAN+rVV10", "program": "dft", "known_error": "On layered crystals in our tests, it missed measured formation enthalpies by 0.08 eV per atom and volumes by 1.9% on average. Its competing phases and elements may have used one too. Put on one zero, their energies agreed within 0.13 meV per atom in nine of ten, but about one magnetic run in fifty ended in another state."}, "notes": ["A learned potential took the relaxation's first steps, and DFT finished it. No distortion of lower symmetry was looked for, except any that an order of spins or orbitals brings, so the crystal may be unstable against one.", "The hull is built from a list of measured and predicted phases of these elements, in the same method. Most of those were relaxed by a learned potential and then loosely by DFT, which in a few left the potential's cell as it was.", "In our tests the cohesive energies of 22 transition metals missed by 0.4 eV per atom on average, and a compound carries its elements' errors in proportion.", "A label such as S1 counts that element's sites, in the structure's order.", "The formation energy is relative to bcc Mo and orthorhombic S₈."], "caution": "Some of these results are doubtful; see the notes after them.", "structure": {"cell": {"a": 3.175, "c": 18.582}, "sites": [["Mo", "3a", 0, 0, 0], ["S", "3a", 0, 0, 0.2497], ["S", "3a", 0, 0, 0.417]], "relaxed_in": "r²SCAN+rVV10", "before_relaxation": {"source": "a measured one from the Crystallography Open Database", "space_group": "R3m", "cell": {"a": 3.163, "c": 18.37}, "sites": [["Mo", "3a", 0, 0, 0], ["S", "3a", 0, 0, 0.2516], ["S", "3a", 0, 0, 0.4151]]}}, "values": {"formation_energy_eV_per_atom": -0.991, "energy_above_hull_meV_per_atom": 0, "cohesive_energy_eV_per_atom": 5.04, "band_gap_eV": 1.02, "gap_is_direct": false, "least_direct_gap_eV": 1.8, "density_g_per_cm3": 4.91, "volume_Å3_per_atom": 18.03, "magnetic_order": "none", "dimensions_of_bonding": 2, "is_polar": true, "nearest_neighbours_Å": {"Mo–S": 2.4}, "neighbours": {"Mo": "6 S at 2.40 Å and 6 Mo at 3.18 Å [MoS₆ trigonal prism]", "S1": "3 Mo at 2.40 Å", "S2": "3 Mo at 2.40 Å"}, "lowest_mixture_of_other_formulas": [{"formula": "Mo5S8", "space_group": "C2/m", "share_of_atoms": 0.867, "formation_energy_eV_per_atom": -0.846, "structure_is_by_analogy": true}, {"formula": "S", "share_of_atoms": 0.133}], "energy_above_that_mixture_meV_per_atom": -258}, "measured": ["Measured at an unlisted temperature: a = 3.163 Å and c = 18.370 Å (Schönfeld et al., Acta Crystallographica B, 1983; COD 9007661). The relaxed volume is 1.9% larger. In the measured cell, the relaxed fractional coordinates put every atom within 0.04 Å of its measured place.", "The measured bulk modulus is 49 ± 7 GPa, at 300 K, by x-ray diffraction under pressure, on a powder (Ahmad et al., Advanced Science, 2025).", "The measured refractive index is 4.12, for light of 1,520 nm polarised in the basal plane, by near-field imaging, on thin flakes (Xu et al., arXiv:2204.12618, 2022).", "The measured elastic constants are C₃₃ = 48.3 GPa and C₄₄ = 16.9 GPa, extrapolated to the bulk, at room temperature, by Raman spectroscopy of interlayer modes, on thin flakes of 2 to 13 layers (van Baren et al., arXiv:1901.11230, 2019).", "Measured on MoS2 (P63/mmc): cohesive energy 5.18 eV per atom.", "Measured on MoS2 (P63/mmc): cohesive energy 5.13 eV per atom (heats of formation).", "Measured: density 5.0098 g/cm³ (3R, single crystal).", "Measured on MoS2 (P63/mmc): formation enthalpy -276.01 kJ/mol (298 K).", "Measured on MoS2 (P63/mmc): formation enthalpy -65.8 kcal/mol (298 K, crystalline, fluorine bomb calorimetry).", "Measured on MoS2 (P63/mmc): formation enthalpy -64.96 kcal/mol.", "Measured: volume 17.73 Å³/atom (diffraction).", "Measured: volume 17.68 Å³/atom (diffraction).", "Measured: volume 17.61 Å³/atom (diffraction)."], "notes_on_the_results": {"notes": ["Through its 6 S, Mo shares edges with 6 Mo.", "The strongest bonds, judged by their lengths, form layers, and the shortest contact between those is S–S at 3.59 Å.", "Another structure of this formula, a measured one (COD 1531960) in space group P6_3/mmc, lies 1 meV per atom below the crystal, which counts as a tie, and has nearly the same volume.", "The relaxed crystal is itself among the listed phases, one from the Materials Project, and the Materials Project or the COD lists a sample in its space group.", "No moments survive from a start with parallel spins.", "The band gap is indirect, from the zone-boundary point k = (0, 0, 1.5) to a point near k = (0.18, 0.18, 0). The least direct gap lies at a point near k = (0.33, 0.33, 0). Here k is in the reciprocal axes of the conventional cell.", "At its size, the gap in r²SCAN+rVV10 is typically 20 to 40% too narrow, by our tests, and can be under half the real one."]}, "run_times": {"relaxation_and_ground_state": ["r²SCAN+rVV10 single point (3 atoms, 196 k-points, spin-polarised): 3 s on 4 vCPUs (AMD EPYC).", "r²SCAN+rVV10 relaxation, 2 runs (3 atoms): 4 s (196 k-points, 8 steps) and 4 s (722 k-points, 3 steps) on 4 vCPUs (AMD EPYC).", "r²SCAN+rVV10 single point with band energies, 2 runs (3 atoms, 196 k-points): 3 s (bands at 38 k-points) and 4 s (bands at 151 k-points) on 4 vCPUs (AMD EPYC).", "Together these used 72 vCPU-seconds."]}}